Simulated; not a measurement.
{"formula": "CuScO2", "space_group": "P6_3/mmc", "property": "electric field gradients and quadrupole couplings", "method": {"name": "r²SCAN", "program": "dft", "known_error": "In our tests on 74 crystals, 83 quadrupole couplings of various elements lay typically 10% from the measured ones, and within 25% four times in five, though small ones can be far off."}, "notes": ["The gradients are for atoms at rest. Vzz is the tensor's principal value of largest size. A coupling is the size of eQVzz/h, for the isotope's tabulated quadrupole moment Q (Stone, IAEA, INDC(NDS)-0833, 2021).", "The remaining notes are on the crystal's structure and ground state.", "r²SCAN binds monovalent Cu in oxides too weakly against divalent Cu and the metal, by about 0.1 eV for each Cu atom in our test against measurement. So it makes Cu₂O unstable against CuO and Cu, though the real one is stable.", "r²SCAN puts Cu's and Ag's filled d levels too high, so such a compound's gap is typically 0.8 to 1.5 eV too narrow, and can close."], "structure": {"cell": {"a": 3.216, "c": 11.351}, "sites": [["Cu", "2c", "1/3", "2/3", 0.25], ["Sc", "2a", 0, 0, 0], ["O", "4f", "1/3", "2/3", 0.0895]], "relaxed_in": "r²SCAN", "starting_structure": "a measured one from the Crystallography Open Database"}, "values": {"sites": {"Cu": {"Vzz_1e21_V_per_m2": -8.52, "asymmetry": 0.0, "Vzz_axis": "along c (towards a neighbouring O)", "isotope": "63Cu", "quadrupole_coupling_size_MHz": 45.3, "highest_NQR_line_MHz": 22.6}, "Sc": {"Vzz_1e21_V_per_m2": 3.81, "asymmetry": 0.0, "isotope": "45Sc", "quadrupole_coupling_size_MHz": 20.3, "highest_NQR_line_MHz": 4.35}, "O": {"Vzz_1e21_V_per_m2": 4.17, "asymmetry": 0.0, "isotope": "17O", "quadrupole_coupling_size_MHz": 2.58, "highest_NQR_line_MHz": 0.775}}}, "ground_state": {"method": "r²SCAN", "program": "dft", "energy_above_hull_meV_per_atom": 12, "magnetic_order": "none"}, "notes_on_the_results": {"notes": ["By Löwdin's projections, Cu's d orbitals hold 9.65 electrons, and dxy + dx²−y² − (dxz + dyz)/2 − dz² is +0.31, with z along the axis of Vzz. These counts move charge from anions to cations, so they compare only between sites with like neighbours, and to about 0.03 electron. A positive imbalance makes Vzz more positive, but uneven p orbitals, which aren't counted, often outweigh it."]}, "run_times": {"this_property": ["r²SCAN single point with electric field gradients (8 atoms, 576 k-points): 3 s on 4 vCPUs (AMD EPYC).", "r²SCAN single point (8 atoms, 576 k-points): 9 s on 4 vCPUs (AMD EPYC).", "Together these used 48 vCPU-seconds."]}}